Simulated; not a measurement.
{"subject": "Diffusion of one Bi adatom at a B step (with a triangular microfacet) of Ag(111)", "series": ["Adatoms at a B step (with a triangular microfacet) of Ag(111), in which the adatom changes", "Bi adatoms at a B step (with a triangular microfacet) of metals' close-packed faces, in which the substrate's metal changes"], "substrate": "The cell has Ag₉₆ and one adatom, in 11.53 × 13.52 Å at 90°, and is 25.5 Å high. It was cut from the fcc crystal (a = 4.077 Å in r²SCAN+rVV10), with close-packed rows along x, and its lowest 48 atoms are held. The slab is the vicinal (3 3 2) face, whose straight steps have no kinks and lie only five or six rows apart. The clean slab was relaxed in each semilocal method, also from one random shake, which found nothing lower by over 0.02 eV. No other reconstruction was tried, whatever the real face does.", "method": {"r²SCAN+rVV10": "Plane-wave PAW in the DFT code, with a cutoff of 450 eV (the middle of a smooth one), 3 × 3 k-points centred on Γ, Gaussian smearing of 0.15 eV extrapolated to zero, and a dipole correction. Spin is collinear, with a free moment. Each site and saddle is converged to 0.03 eV/Å on DFT's own forces, and each saddle's DFT curvature along its path is negative or nearly zero, unless a doubt says otherwise. Forces had an SCF tolerance of 1e-6 eV an atom, which is looser than the default. Each energy had the default, and the program's search for lower electronic states.", "PBEsol": "Converged in the same way at its own lattice constant (-0.6%), with a cutoff of 420 eV. Its points began at r²SCAN+rVV10's, and it had no search of its own for other sites or paths.", "RPBE": "Converged in the same way at its own lattice constant (+3.3%), with a cutoff of 420 eV. Its points began at r²SCAN+rVV10's, and it had no search of its own for other sites or paths.", "search": "The learned potential PET-MAD-S v1.6.0, corrected to this case's 29 r²SCAN+rVV10 points, proposed the structures. From 19 unlike places it found 5 sites and traced 3 paths between sites, and 2 exchanges with one surface atom, of which DFT followed the lowest if it came within about 0.6 eV of the hops. Every energy here is DFT's, but which sites a saddle joins, and the stability of each point in other directions, rest on that corrected potential.", "left_out": "The energies have no zero-point or thermal part, and no spin–orbit coupling. The cell is neutral, and the surface has no defects but those named."}, "known_errors": ["Against 5 measured barriers along steps, r²SCAN+rVV10's median error is 35% (0.27 eV), and against 10 measured Ehrlich–Schwoebel barriers it is 0.15 eV (120% of their mean size), with 0.68 eV the worst. PBEsol's are 39% and 136%, and RPBE's 30% and 98%. Always guessing the median measured value would err by 18% and 0.05 eV (44%), so both miss our marks. It was noticed afterwards that one measured descent probably counts from a trap at the step's brink. Counted so, r²SCAN+rVV10's median error falls to 0.10 eV (85%), which still misses. Real steps have kinks, at which descent can be easier. On flat faces, mostly of metals, r²SCAN+rVV10's barriers have a median error of 26% against 87 measurements, which misses our mark of 20%.", "Against 26 measured adsorption energies of metal atoms, nearly all on metals, r²SCAN+rVV10's median error is 26% (0.53 eV; always guessing the measured median gives 15%), and it binds too strongly in 21. That misses our mark of 10%.", "A harder search from other starts, begun on another potential, was made for 7 random cases of this sort (1 slower one had not ended, and may do worse). It changed none of 27 barriers by over 0.03 eV, and 1 more had a value in only one of the searches. Rearranged structures are only met by chance, and it met one over 0.1 eV below the usual search's lowest in none of those cases.", "In 4 random cases at steps, one more layer with a finer k-mesh and more vacuum changed barriers by a mean of 0.02 eV (4% of their mean size) and at most 0.05 eV, and adsorption energies by a mean of 0.01 eV (1% or less of their mean size) and at most 0.01 eV. It changed one case's Ehrlich–Schwoebel barriers by more, from +0.09 to -0.06 eV by a hop, and from -0.07 to -0.16 by exchange. Wider terraces weren't tried. "], "meanings": "An adsorption energy is from the clean slab and the free atom, and is negative where the atom binds. The terrace's hop runs along the step, between the first and second rows behind the edge's own. A barrier for descending counts from the lowest site at the brink, or from the terrace's if the brink has none. An Ehrlich–Schwoebel barrier is the descent's saddle less that of the terrace's hop. In an exchange the adatom takes the place of an atom of the edge, and pushes it out to the step's foot. Exchange on the terrace and along the foot isn't covered, though on some (100) faces it is the terrace's easier move.", "energies_eV": {"barrier for hopping on the terrace": {"r²SCAN+rVV10": 0.029, "PBEsol": 0.041, "RPBE": 0.027}, "barrier for hopping along the step's foot": {"r²SCAN+rVV10": 0.386, "PBEsol": 0.395, "RPBE": 0.327}, "barrier for descending by a hop": {"r²SCAN+rVV10": 0.647, "PBEsol": 0.684, "RPBE": 0.597}, "barrier for descending by exchange": {"r²SCAN+rVV10": 0.007, "PBEsol": 0.021, "RPBE": 0.008}, "energy at the step's foot, from the terrace": {"PBEsol": -0.629}, "adsorption energy at the step's foot": {"r²SCAN+rVV10": -3.23, "PBEsol": -3.561, "RPBE": -2.476}}, "agreement_between_methods": ["The barrier for hopping along the step's foot spans 0.068 eV among these 3 methods, or 18% of their mean size.", "The adsorption energy at the step's foot spans 1.085 eV among these 3 methods, or 35% of their mean size.", "Of descent by a hop and descent by exchange, descent by exchange is lower in r²SCAN+rVV10, PBEsol and RPBE.", "They agree on the sign of each energy that more than one of them gives."], "rates_per_second": {"about": "At 25, 100, 250 and 400 °C, for crossing one copy of that saddle from the site that its barrier counts from, by transition-state theory with no tunnelling or recrossing. Every method takes r²SCAN+rVV10's prefactors, which treat the adatom alone, on a held slab, as a quantum harmonic oscillator. The prefactors haven't been checked against measurements, and an error of 0.1 eV in a barrier changes a rate 49-fold at 25 °C and 5.6-fold at 400 °C.", "hopping on the terrace": {"prefactor": "1.2e12, 1.2e12, 1.2e12, 1.2e12 (from vibrations of 1.4, 1.5 and 3.1 THz at the site, and 1.8 and 3.1 THz across the saddle)", "note": "The barrier is under 3 kT from 25 °C in r²SCAN+rVV10, PBEsol and RPBE. The motion is then no longer by separate hops, and the rate is only a scale.", "r²SCAN+rVV10": "3.9e11, 4.9e11, 6.3e11, 7.3e11", "PBEsol": "2.4e11, 3.4e11, 4.9e11, 5.9e11", "RPBE": "4.2e11, 5.2e11, 6.6e11, 7.6e11", "fastest_over_slowest": "1.7, 1.5, 1.4, 1.3"}, "hopping along the step's foot": {"prefactor": "1.1e12, 1.1e12, 1.1e12, 1.1e12 (from vibrations of 1.4, 2.0 and 2.5 THz at the site, and 2.5 and 2.6 THz across the saddle)", "r²SCAN+rVV10": "3.4e5, 6.9e6, 2.1e8, 1.4e9", "PBEsol": "2.4e5, 5.2e6, 1.8e8, 1.2e9", "RPBE": "3.3e6, 4.3e7, 7.9e8, 4.0e9", "fastest_over_slowest": "14, 8.3, 4.5, 3.2"}, "descending by a hop": {"prefactor": "1.1e12, 1.1e12, 1.1e12, 1.1e12 (from vibrations of 0.9, 2.1 and 3.1 THz at the site, and 1.9 and 2.8 THz across the saddle)", "r²SCAN+rVV10": "1.2e1, 1.9e3, 6.2e5, 1.5e7", "PBEsol": "2.9e0, 6.1e2, 2.7e5, 8.0e6", "RPBE": "8.6e1, 9.2e3, 1.9e6, 3.6e7", "fastest_over_slowest": "30, 15, 6.9, 4.5"}, "descending by exchange": {"prefactor": "1.2e12, 1.2e12, 1.2e12, 1.2e12 (assumed to be that for hopping on the terrace, so these rates may be tenfold off or more)", "note": "The barrier is under 3 kT from 25 °C in r²SCAN+rVV10, PBEsol and RPBE. The motion is then no longer by separate hops, and the rate is only a scale.", "r²SCAN+rVV10": "9.2e11, 9.7e11, 1.0e12, 1.1e12", "PBEsol": "5.3e11, 6.3e11, 7.6e11, 8.4e11", "RPBE": "8.8e11, 9.4e11, 1.0e12, 1.1e12", "fastest_over_slowest": "1.7, 1.5, 1.4, 1.3"}}, "sites_and_saddles_in_r²SCAN+rVV10": {"terrace site": {"nearest_neighbours_A": "1 Ag at 2.76, 2 Ag at 2.78", "distance_beyond_the_edge's_row_A": -3.29, "height_over_the_edge's_row_A": 2.21, "most_displaced_atom_of_the_slab": "Ag, by 0.11 Å", "adatom's_Bader_charge_e": 0.1, "adatom's_Hirshfeld_moment_muB": 0.0, "change_in_the_work_function_eV": 0.04, "atoms_around_the_adatom_A": "Bi 0.00 0.00 0.00; Ag 0.01 -1.33 -2.42; Ag -1.53 1.26 -1.95; Ag 1.54 1.26 -1.95; Ag -2.86 -1.23 -2.34; Ag 2.88 -1.23 -2.34; Ag 0.01 3.60 -1.59"}, "saddle on the terrace": {"energy_over_the_terrace_site_eV": 0.029, "nearest_neighbours_A": "1 Ag at 2.73, 1 Ag at 2.74, 1 Ag at 2.90", "distance_beyond_the_edge's_row_A": -3.89, "height_over_the_edge's_row_A": 2.23, "most_displaced_atom_of_the_slab": "Ag, by 0.17 Å", "adatom's_Bader_charge_e": 0.1, "adatom's_Hirshfeld_moment_muB": 0.0, "change_in_the_work_function_eV": 0.04, "adatom's_rough_share_of_the_motion_along_the_path": 0.73, "atoms_around_the_adatom_A": "Bi 0.00 0.00 0.00; Ag -1.17 -0.73 -2.36; Ag 0.43 1.95 -1.88; Ag 1.79 -0.64 -2.19; Ag -2.45 1.75 -1.75; Ag 0.35 -3.09 -2.68; Ag 3.26 1.81 -1.83"}, "site at the brink": {"energy_over_the_terrace_site_eV": -0.001, "nearest_neighbours_A": "1 Ag at 2.72, 1 Ag at 2.73, 1 Ag at 3.03, 1 Ag at 3.06", "distance_beyond_the_edge's_row_A": -1.04, "height_over_the_edge's_row_A": 2.08, "most_displaced_atom_of_the_slab": "Ag, by 0.43 Å", "adatom's_Bader_charge_e": 0.08, "adatom's_Hirshfeld_moment_muB": 0.0, "change_in_the_work_function_eV": 0.09, "atoms_around_the_adatom_A": "Bi 0.00 0.00 0.00; Ag 0.82 1.79 -1.88; Ag -0.84 -1.21 -2.30; Ag -2.08 1.31 -1.77; Ag 2.03 -0.97 -2.07; Ag 3.61 1.42 -1.86"}, "saddle of the descent by a hop": {"energy_over_the_terrace_site_eV": 0.646, "nearest_neighbours_A": "2 Ag at 2.70", "distance_beyond_the_edge's_row_A": 1.09, "height_over_the_edge's_row_A": 1.92, "most_displaced_atom_of_the_slab": "Ag, by 0.12 Å", "adatom's_Bader_charge_e": 0.09, "adatom's_Hirshfeld_moment_muB": 0.7, "cell's_moment_muB": 0.67, "change_in_the_work_function_eV": 0.15, "adatom's_rough_share_of_the_motion_along_the_path": 0.95, "atoms_around_the_adatom_A": "Bi 0.00 0.00 0.00; Ag -1.56 -0.72 -2.07; Ag 1.56 -0.72 -2.07; Ag 0.00 -3.12 -2.39; Ag 0.00 0.62 -4.08; Ag -4.35 -0.73 -2.07; Ag 4.36 -0.73 -2.07"}, "saddle of the descent by exchange": {"energy_over_the_terrace_site_eV": 0.006, "nearest_neighbours_A": "1 Ag at 2.71, 1 Ag at 2.75, 1 Ag at 2.96, 1 Ag at 3.08", "distance_beyond_the_edge's_row_A": -0.97, "height_over_the_edge's_row_A": 2.0, "most_displaced_atom_of_the_slab": "Ag, by 0.66 Å", "adatom's_Bader_charge_e": 0.08, "adatom's_Hirshfeld_moment_muB": 0.0, "change_in_the_work_function_eV": 0.08, "adatom's_rough_share_of_the_motion_along_the_path": 0.25, "atoms_around_the_adatom_A": "Bi 0.00 0.00 0.00; Ag -0.62 1.95 -1.78; Ag 1.02 -1.28 -2.21; Ag -1.86 -1.06 -2.04; Ag 2.24 1.24 -1.72; Ag -3.38 1.34 -1.79"}, "site at the step's foot": {"nearest_neighbours_A": "2 Ag at 2.90, 2 Ag at 2.91, 1 Ag at 2.94", "distance_beyond_the_edge's_row_A": 2.56, "height_over_the_edge's_row_A": 0.13, "most_displaced_atom_of_the_slab": "Ag, by 0.13 Å", "adatom's_Bader_charge_e": 0.06, "adatom's_Hirshfeld_moment_muB": 0.0, "change_in_the_work_function_eV": 0.04, "atoms_around_the_adatom_A": "Bi 0.00 0.00 0.00; Ag 1.47 -2.45 -0.54; Ag -1.47 -2.45 -0.54; Ag 1.47 1.31 -2.14; Ag -1.47 1.31 -2.14; Ag 0.00 -1.17 -2.70; Ag 2.89 -1.12 -2.60; Ag -2.89 -1.12 -2.60; Ag 0.00 3.74 -1.75"}, "saddle along the step's foot": {"energy_over_the_terrace_site_eV": -0.227, "nearest_neighbours_A": "1 Ag at 2.72, 1 Ag at 2.73, 2 Ag at 3.12", "distance_beyond_the_edge's_row_A": 2.51, "height_over_the_edge's_row_A": 0.14, "most_displaced_atom_of_the_slab": "Ag, by 0.25 Å", "adatom's_Bader_charge_e": 0.08, "adatom's_Hirshfeld_moment_muB": 0.0, "change_in_the_work_function_eV": 0.03, "adatom's_rough_share_of_the_motion_along_the_path": 0.93, "atoms_around_the_adatom_A": "Bi 0.00 0.00 0.00; Ag 0.00 -2.68 -0.48; Ag 0.00 1.47 -2.30; Ag -1.43 -1.08 -2.56; Ag 1.43 -1.08 -2.56; Ag -2.85 -2.43 -0.54; Ag 2.86 -2.43 -0.54; Ag -2.87 1.34 -2.15; Ag 2.88 1.34 -2.15"}}, "clean_surface": {"work_function_eV": {"r²SCAN+rVV10": 4.37, "PBEsol": 4.46, "RPBE": 4.12}}, "free_atom": {"moment_muB": {"r²SCAN+rVV10": 3.0, "PBEsol": 3.0, "RPBE": 3.0}}, "run_times": ["r²SCAN+rVV10 relaxation of a bulk metal in the DFT code (1 atoms): 8 s on 8 vCPUs (AMD EPYC).", "r²SCAN+rVV10 relaxation of a clean slab (96 atoms): 615 s on 16 vCPUs (AMD EPYC).", "search for sites and paths on the learned potential PET-MAD-S v1.6.0 (97 atoms): 308 s on 8 vCPUs (AMD EPYC).", "r²SCAN+rVV10 single points that steer the search in the DFT code, 5 runs (97 atoms): 13 to 23 s each on one H100.", "search for sites and paths on the learned potential PET-MAD-S v1.6.0, corrected to the DFT points so far, 4 runs (97 atoms): 169 to 630 s each on 8 vCPUs (AMD EPYC, Intel Xeon).", "r²SCAN+rVV10 points that settle a minimum, and its search for lower states, in the DFT code, 4 runs (97 atoms): 50 to 57 s each on one H100.", "r²SCAN+rVV10 points that settle a saddle, and its search for lower states, in the DFT code, 4 runs (97 atoms): 53 to 113 s each on one H100.", "r²SCAN+rVV10 single point of a clean slab, with the search for lower states, in the DFT code (96 atoms): 610 s on 16 vCPUs (AMD EPYC).", "r²SCAN+rVV10 states of a free atom in the DFT code (1 atoms): 44 s on 8 vCPUs (AMD EPYC).", "r²SCAN+rVV10 single points for the adatom's vibrations in the DFT code, 6 runs (97 atoms): 29 to 53 s each on one H100.", "PBEsol relaxation of a bulk metal in the DFT code (1 atoms): 8 s on 8 vCPUs (AMD EPYC).", "PBEsol relaxation of a clean slab, 2 runs (96 atoms): 49 to 337 s each on 16 vCPUs (AMD EPYC).", "PBEsol single point of a clean slab, with the search for lower states, in the DFT code (96 atoms): 371 s on 16 vCPUs (AMD EPYC).", "PBEsol states of a free atom in the DFT code (1 atoms): 13 s on 8 vCPUs (AMD EPYC).", "PBEsol points that settle a minimum, and its search for lower states, in the DFT code, 3 runs (97 atoms): 31 to 44 s each on one H100.", "PBEsol points that settle a saddle, and its search for lower states, in the DFT code, 4 runs (97 atoms): 41 to 74 s each on one H100.", "RPBE relaxation of a bulk metal in the DFT code (1 atoms): 8 s on 8 vCPUs (AMD EPYC).", "RPBE relaxation of a clean slab, 2 runs (96 atoms): 40 to 499 s each on 16 vCPUs (AMD EPYC).", "RPBE single point of a clean slab, with the search for lower states, in the DFT code (96 atoms): 484 s on 16 vCPUs (AMD EPYC).", "RPBE states of a free atom in the DFT code (1 atoms): 14 s on 8 vCPUs (AMD EPYC).", "RPBE points that settle a minimum, and its search for lower states, in the DFT code, 3 runs (97 atoms): 37 to 48 s each on one H100.", "RPBE points that settle a saddle, and its search for lower states, in the DFT code, 4 runs (97 atoms): 43 to 59 s each on one H100."]}